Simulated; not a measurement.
{"subject": "A step of wet etching: the Hf–N bond of HfF₃–NH₂, attacked in water by HCl, with 3 further water molecules", "context": "The cluster is a free molecule that stands for one site of the oxidised surface of a nitride of Hf, with no lattice to hold it. A metal starts with at most four neighbours here, fewer than it has in many solids, and so may react far more easily than its film. Its levels include its uptake of water, which is taken to be fast, so they aren't like for like with a nonmetal's. It can take up only the case's own few waters, which it shares with any second metal, so it may still have too few. The etchant is met in hydrochloric acid and the SC-2 clean. Clusters and etchants are crossed systematically, so this needn't be a workable etch, and one step's rate isn't a film's etch rate.", "cluster_smiles": "[F][Hf:1]([F])([F])[NH2:2]", "etchant_smiles": "[ClH:3]", "numbered_atoms": "1 is the centre, 2 leaves it, and 3 or an atom like it attacks. Protons on N, O, S and halogens are free to move, so the names are of the starting forms.", "total_charge": 0, "method": {"search": "A learned potential (OrbMol-v2), with a correction for the solvent that we fitted to DFT, searched at random for the complexes, intermediates and saddles, with protons passing directly or by way of the other molecules. It kept only paths on which the named etchant breaks the named bond, though a water may bind the centre too, and which leave the cluster's other bonds whole. So an attack by another of the molecules, on another bond or on a capping group may be faster. Most of that search ran on a quicker network that we taught to copy the potential, which then refined the lowest. A second search tried more of the waters on each metal, and other ways of sharing them and their protons, at the minima and saddles of the likelier paths, and a third did so again at those that then seemed to decide the barrier. DFT converged those that seemed clearly lower, and ωB97M-V chose among them. B3LYP-D4 binds each of a metal's ligands about 10 kJ/mol more weakly than ωB97M-V. That, and its liking for H₃O⁺, were then allowed for in choosing those forms, the paths and the side wells. All structures are closed shells, so no path by way of radicals, or of the solid's own electrons and holes, was searched.", "structures_and_vibrations": "B3LYP-D4 in PySCF, in a C-PCM continuum of water with SMD's radii (but at least 2 Å for metals), then converged the lowest candidates, followed each saddle downhill to both its ends by relaxations in short steps, and gave the vibrations, by differences of its forces. Its basis is def2-SVP on H to F, and def2-TZVP on heavier atoms without the main groups' f functions, with diffuse functions on N, chalcogens and halogens. Every structure, vibration and energy here is from DFT or beyond. ", "energies": "Final energies are single points by PySCF, in the def2-TZVPD basis with density fitting, in SMD's continuum of water at 25 °C, with SMD18's radii for Br and I and at least 2 Å for each metal. Elements past Kr have def2's scalar-relativistic core potentials, and there is no other relativity, no spin–orbit coupling and no counterpoise correction. The second continuum is C-PCM, with 1.2 times the van der Waals radii (1.32 Å for H, and at least 2.4 Å for metals) and no surface tensions. The values in a vacuum are on the same structures. There most ions with two or more negative charges don't bind their last electrons, which only the basis holds in. CCSD(T) is a composite estimate of its basis limit in a vacuum, with ωB97M-V's solvation energy added: Hartree–Fock in quadruple zeta, MP2's correlation extrapolated from triple and quadruple zeta (both by PySCF), and Psi4's DLPNO-CCSD(T) less its local MP2 in triple zeta, with its normal cut-offs, but for a tight one on pairs and looser ones on triples. The bases are jun-cc-pV(n+d)Z for H, B to F and Al to Cl, cc-pwCVnZ for the d block, and aug-cc-pwCVnZ less its highest diffuse shell for the heavier p block, with core potentials from Cu on. The d block's outer cores and the heavier p block's d shells are correlated, and other cores are frozen. On 14 small reactions of ours, the local approximation was 0.014 eV (0.6% of their mean size) from canonical CCSD(T) on average, and at most 0.04 eV (3%), and bound every complex a little too weakly.", "charges_and_bond_orders": "Charges, Wiberg's bond orders (both in intrinsic atomic orbitals) and frontier levels are ωB97M-V's in SMD. Atoms are numbered by their lines in that point's own structure, and angles are in degrees.", "free_energies": "A free energy adds to each method's energy the zero-point and thermal terms of a rigid rotor and harmonic oscillator, with Grimme's free-rotor entropy for soft modes, at 1 mol/L. Each state is the lowest arrangement that was found for it, with no symmetry number or entropy of conformers, so values are for one bond. Changes of conformer and of hydrogen bonds, the moves of protons away from an intermediate's centre or within the reactants' and products' complexes, and a metal's uptake of water are all taken to be fast.", "barriers_and_rates": "The barrier is the largest rise in free energy along the path, from the separate reactants, their complex, or any intermediate that is reached before that rise's top. B3LYP-D4, with estimated thermal terms, judges which minima off the path are so reached. But where such a minimum seemed deep enough to raise the barrier, and its way in lay within about 30 kJ/mol of that top, ωB97M-V at 25 °C settles it for all methods. Every method's barrier is along the path that is lowest by ωB97M-V, which needn't be its own lowest. Rates are Eyring's, with no tunnelling or recrossing. The continuum is that of pure water at 25 °C at every temperature, which is a rough stand-in for a hot or concentrated bath, and its own entropy is counted in the energy. Bringing molecules together costs a gas's entropy here, so a barrier from the separate reactants probably grows too fast with temperature, by roughly 15 kJ/mol in 100 K, and these rates give no reliable activation energy."}, "known_errors": "These calculations missed their check against measurements, in every method. On 31 measured rates of molecules in water, ωB97M-V's barriers are 13 kJ/mol (17%) off on average, which is over a hundredfold in rate. It orders 49 of 53 clearly different pairs of molecules' rates rightly, but its differences are about as far off as the measured ones are large. Against 19 etch rates of Si, Ge and their compounds, each taken as one site's barrier, it's 27 kJ/mol (30%) off, and orders only 16 of 21 clear pairs rightly, so it doesn't predict selectivities. Its 22 activation energies are 30 kJ/mol (51%) too low on average. No molecule tested an oxidation, fluoride's attack on Si, or any bond of Si or Ge but Si–O, and nothing tested HfO₂, ZrO₂, a low-k film or any III–V compound but AlN. For metals, ωB97M-V's barriers are 15 kJ/mol (29%) too low on average for eight exchanges on dissolved Al and Ga. Against nine etch rates of metals' oxides they are 44 (54%) too low, and order only 8 of 14 clear pairs rightly. In our own tests, three new searches in place of the one, with an earlier and less thorough way of following them up, moved 102 barriers by 4 kJ/mol (6%) on average, 13 of them by over 10, and by at most 26. Converging and vibrating the structures again in a triple-zeta basis on every atom moved 21 smaller cases' barriers by 1.2 kJ/mol (1.4%) on average, and by at most 4. The forces leave out the grid's response. Adding it, on a finer grid, moved 34 structures' free energies by 0.3 kJ/mol on average (0.4% of a typical barrier), and by at most 3.", "separate_reactants": {"about": "The zero of every level is the cluster alone at 1 mol/L, and the etchant together with its waters at 1 mol/L, each in the continuum. That leaves out the coming together of Cl⁻ and H₃O⁺ from a dilute bath, whose free energy is +22 kJ/mol by ωB97M-V at 1 mol/L, from three waters round each. Its metal has taken up no more water there, so the other levels include any that it then binds.", "cluster": {"centre": "Hf2", "centre's_charge": 2.04, "centre's_neighbours": [{"atoms": "Hf2–N1", "group": "NH₂, which leaves", "length_ang": 2.023, "bond_order": 1.01, "charge": -1.0, "hydrogen_bonds_accepted": 0}, {"atoms": "Hf2–F3", "group": "F", "length_ang": 1.959, "bond_order": 0.73, "charge": -0.57, "hydrogen_bonds_accepted": 0, "angle_from_the_leaving_atom": 108}, {"atoms": "Hf2–F4", "group": "F", "length_ang": 1.95, "bond_order": 0.76, "charge": -0.55, "hydrogen_bonds_accepted": 0, "angle_from_the_leaving_atom": 107}, {"atoms": "Hf2–F5", "group": "F", "length_ang": 1.953, "bond_order": 0.75, "charge": -0.56, "hydrogen_bonds_accepted": 0, "angle_from_the_leaving_atom": 106}], "highest_filled_eV": -9.824, "lowest_empty_eV": 0.682}, "etchant_with_its_waters": {"molecules": "Cl⁻ + H₃O⁺ + 2 H₂O", "highest_filled_eV": -9.665}}, "mechanism": "binding first: the metal takes a new group, beside its waters or in place of one, and the bond breaks afterwards", "lowest_path_found": [{"point": "the reactants' complex", "molecules": "HfH₇NO₂F₃⁺ + Cl⁻ + H₂O", "free_energy_at_25_C_kJ_per_mol": {"ωB97M-V": -180.5, "PBE0-D3(BJ)": -163.2, "r²SCAN-D4": -171.6, "LC-ωPBE-D3(BJ)": -180.5, "CCSD(T)": -183.0, "ωB97M-V in C-PCM": -209.8}, "energy_without_thermal_terms_by_ωB97M-V_kJ_per_mol": -240.9, "centre": "Hf2", "centre's_charge": 1.92, "centre's_neighbours": [{"atoms": "Hf2–N5", "group": "NH₃, which leaves", "length_ang": 2.35, "bond_order": 0.37, "charge": -0.82, "hydrogen_bonds_accepted": 0}, {"atoms": "Hf2–F1", "group": "F", "length_ang": 1.967, "bond_order": 0.72, "charge": -0.56, "hydrogen_bonds_accepted": 0, "angle_from_the_leaving_atom": 86}, {"atoms": "Hf2–F3", "group": "F", "length_ang": 1.971, "bond_order": 0.73, "charge": -0.55, "hydrogen_bonds_accepted": 0, "angle_from_the_leaving_atom": 167}, {"atoms": "Hf2–F4", "group": "F", "length_ang": 1.962, "bond_order": 0.74, "charge": -0.55, "hydrogen_bonds_accepted": 0, "angle_from_the_leaving_atom": 90}, {"atoms": "Hf2–O7", "group": "OH₂", "length_ang": 2.221, "bond_order": 0.4, "charge": -0.7, "hydrogen_bonds_accepted": 0, "angle_from_the_leaving_atom": 81}, {"atoms": "Hf2–O8", "group": "OH₂", "length_ang": 2.206, "bond_order": 0.41, "charge": -0.71, "hydrogen_bonds_accepted": 0, "angle_from_the_leaving_atom": 82}]}, {"point": "saddle 1", "what": "Between the two ends of its descents, Hf2–Cl6 forms.", "unstable_mode_per_cm": "73i", "that_mode_mostly_changes": ["Hf2–Cl6"], "free_energy_at_25_C_kJ_per_mol": {"ωB97M-V": -154.1, "PBE0-D3(BJ)": -118.4, "r²SCAN-D4": -139.3, "LC-ωPBE-D3(BJ)": -141.9, "CCSD(T)": -150.2, "ωB97M-V in C-PCM": -192.5}, "energy_without_thermal_terms_by_ωB97M-V_kJ_per_mol": -230.3, "centre": "Hf2", "centre's_charge": 1.79, "centre's_neighbours": [{"atoms": "Hf2–N5", "group": "NH₃, which leaves", "length_ang": 2.34, "bond_order": 0.41, "charge": -0.76, "hydrogen_bonds_accepted": 0}, {"atoms": "Hf2–F1", "group": "F", "length_ang": 1.984, "bond_order": 0.69, "charge": -0.57, "hydrogen_bonds_accepted": 0, "angle_from_the_leaving_atom": 76}, {"atoms": "Hf2–F3", "group": "F", "length_ang": 1.998, "bond_order": 0.65, "charge": -0.6, "hydrogen_bonds_accepted": 0, "angle_from_the_leaving_atom": 81}, {"atoms": "Hf2–F4", "group": "F", "length_ang": 2.005, "bond_order": 0.63, "charge": -0.6, "hydrogen_bonds_accepted": 0, "angle_from_the_leaving_atom": 78}, {"atoms": "Hf2–Cl6", "group": "Cl", "length_ang": 3.084, "bond_order": 0.26, "charge": -0.72, "hydrogen_bonds_accepted": 0, "angle_from_the_leaving_atom": 142}, {"atoms": "Hf2–O7", "group": "OH₂", "length_ang": 2.379, "bond_order": 0.28, "charge": -0.7, "hydrogen_bonds_accepted": 0, "angle_from_the_leaving_atom": 75}, {"atoms": "Hf2–O8", "group": "OH₂", "length_ang": 2.331, "bond_order": 0.32, "charge": -0.7, "hydrogen_bonds_accepted": 0, "angle_from_the_leaving_atom": 131}, {"atoms": "Hf2–O9", "group": "OH₂", "length_ang": 2.293, "bond_order": 0.34, "charge": -0.69, "hydrogen_bonds_accepted": 0, "angle_from_the_leaving_atom": 145}]}, {"point": "intermediate 1", "what": "an intermediate with the bond whole, and a new group other than water on the metal", "molecules": "HfH₅NOClF₃ + 2 H₂O", "free_energy_at_25_C_kJ_per_mol": {"ωB97M-V": -181.1, "PBE0-D3(BJ)": -162.5, "r²SCAN-D4": -172.0, "LC-ωPBE-D3(BJ)": -180.8, "CCSD(T)": -185.5, "ωB97M-V in C-PCM": -215.6}, "energy_without_thermal_terms_by_ωB97M-V_kJ_per_mol": -244.1, "centre": "Hf2", "centre's_charge": 1.74, "centre's_neighbours": [{"atoms": "Hf2–N5", "group": "NH₃, which leaves", "length_ang": 2.344, "bond_order": 0.36, "charge": -0.8, "hydrogen_bonds_accepted": 0}, {"atoms": "Hf2–F1", "group": "F", "length_ang": 1.969, "bond_order": 0.72, "charge": -0.56, "hydrogen_bonds_accepted": 0, "angle_from_the_leaving_atom": 85}, {"atoms": "Hf2–F3", "group": "F", "length_ang": 1.982, "bond_order": 0.69, "charge": -0.58, "hydrogen_bonds_accepted": 0, "angle_from_the_leaving_atom": 86}, {"atoms": "Hf2–F4", "group": "F", "length_ang": 2.01, "bond_order": 0.62, "charge": -0.57, "hydrogen_bonds_accepted": 1, "angle_from_the_leaving_atom": 83}, {"atoms": "Hf2–Cl6", "group": "Cl", "length_ang": 2.471, "bond_order": 0.79, "charge": -0.49, "hydrogen_bonds_accepted": 0, "angle_from_the_leaving_atom": 177}, {"atoms": "Hf2–O9", "group": "OH₂", "length_ang": 2.208, "bond_order": 0.42, "charge": -0.71, "hydrogen_bonds_accepted": 0, "angle_from_the_leaving_atom": 84}]}, {"point": "saddle 2", "what": "Between the two ends of its descents, Hf2–N5 breaks and H15 moves from O8 to N5.", "unstable_mode_per_cm": "172i", "that_mode_mostly_changes": ["N5–H15", "Hf2–N5"], "free_energy_at_25_C_kJ_per_mol": {"ωB97M-V": -139.9, "PBE0-D3(BJ)": -112.9, "r²SCAN-D4": -127.1, "LC-ωPBE-D3(BJ)": -133.2, "CCSD(T)": -140.5, "ωB97M-V in C-PCM": -176.5}, "energy_without_thermal_terms_by_ωB97M-V_kJ_per_mol": -206.1, "centre": "Hf2", "centre's_charge": 1.76, "centre's_neighbours": [{"atoms": "Hf2–N5", "group": "NH₃, which leaves", "length_ang": 3.071, "bond_order": 0.12, "charge": -0.85, "hydrogen_bonds_accepted": 1}, {"atoms": "Hf2–F1", "group": "F", "length_ang": 1.973, "bond_order": 0.72, "charge": -0.56, "hydrogen_bonds_accepted": 0, "angle_from_the_leaving_atom": 152}, {"atoms": "Hf2–F3", "group": "F", "length_ang": 1.976, "bond_order": 0.7, "charge": -0.57, "hydrogen_bonds_accepted": 0, "angle_from_the_leaving_atom": 64}, {"atoms": "Hf2–F4", "group": "F", "length_ang": 1.983, "bond_order": 0.67, "charge": -0.58, "hydrogen_bonds_accepted": 0, "angle_from_the_leaving_atom": 89}, {"atoms": "Hf2–Cl6", "group": "Cl", "length_ang": 2.509, "bond_order": 0.69, "charge": -0.56, "hydrogen_bonds_accepted": 0, "angle_from_the_leaving_atom": 81}, {"atoms": "Hf2–O7", "group": "OH₂", "length_ang": 2.283, "bond_order": 0.35, "charge": -0.7, "hydrogen_bonds_accepted": 0, "angle_from_the_leaving_atom": 132}, {"atoms": "Hf2–O8", "group": "OH₂", "length_ang": 2.257, "bond_order": 0.36, "charge": -0.71, "hydrogen_bonds_accepted": 0, "angle_from_the_leaving_atom": 61}], "other_changing_bonds": [{"atoms": "N5–H15", "length_ang": 2.014, "bond_order": 0.05}]}, {"point": "the products' complex", "molecules": "HfH₃O₂ClF₃⁻ + NH₄⁺ + H₂O", "free_energy_at_25_C_kJ_per_mol": {"ωB97M-V": -193.7, "PBE0-D3(BJ)": -173.3, "r²SCAN-D4": -184.9, "LC-ωPBE-D3(BJ)": -193.0, "CCSD(T)": -196.9, "ωB97M-V in C-PCM": -232.9}, "energy_without_thermal_terms_by_ωB97M-V_kJ_per_mol": -259.6, "centre": "Hf2", "centre's_charge": 1.73, "centre's_neighbours": [{"atoms": "Hf2–N5", "group": "NH₄, which leaves", "length_ang": 3.96, "bond_order": 0, "charge": -0.62, "hydrogen_bonds_accepted": 0}, {"atoms": "Hf2–F1", "group": "F", "length_ang": 2.008, "bond_order": 0.63, "charge": -0.61, "hydrogen_bonds_accepted": 0}, {"atoms": "Hf2–F3", "group": "F", "length_ang": 1.984, "bond_order": 0.69, "charge": -0.58, "hydrogen_bonds_accepted": 0}, {"atoms": "Hf2–F4", "group": "F", "length_ang": 2.006, "bond_order": 0.64, "charge": -0.61, "hydrogen_bonds_accepted": 0}, {"atoms": "Hf2–Cl6", "group": "Cl", "length_ang": 2.564, "bond_order": 0.62, "charge": -0.59, "hydrogen_bonds_accepted": 0}, {"atoms": "Hf2–O7", "group": "OH₂", "length_ang": 2.282, "bond_order": 0.34, "charge": -0.72, "hydrogen_bonds_accepted": 0}, {"atoms": "Hf2–O8", "group": "OH", "length_ang": 2.049, "bond_order": 0.7, "charge": -0.85, "hydrogen_bonds_accepted": 1}]}], "barrier": {"at_25_C_kJ_per_mol": {"ωB97M-V": 41.2, "PBE0-D3(BJ)": 50.3, "r²SCAN-D4": 44.9, "LC-ωPBE-D3(BJ)": 47.6, "CCSD(T)": 44.9, "ωB97M-V in C-PCM": 39.1}, "range_over_the_methods_kJ_per_mol": 11.2, "that_range_as_percent_of_ωB97M-V's_barrier": 27, "by_ωB97M-V_it_runs": "from intermediate 1 to saddle 2", "its_parts_by_ωB97M-V_kJ_per_mol": {"energy_in_a_vacuum": 63.1, "the_continuum": -25.1, "zero_point_energy": -0.2, "thermal_enthalpy": -1.6, "minus_T_times_entropy": 4.9}, "the_same_rise_by_the_structures'_B3LYP-D4_kJ_per_mol": 51.4}, "rates": [{"celsius": 25, "barrier_by_ωB97M-V_kJ_per_mol": 41.2, "log10_of_the_rate_per_second_with_1_mol_per_L_of_etchant_with_its_parts_together": {"ωB97M-V": 5.6, "PBE0-D3(BJ)": 4.0, "r²SCAN-D4": 4.9, "LC-ωPBE-D3(BJ)": 4.5, "CCSD(T)": 4.9, "ωB97M-V in C-PCM": 6.0}}, {"celsius": 80, "barrier_by_ωB97M-V_kJ_per_mol": 41.8, "log10_of_the_rate_per_second_with_1_mol_per_L_of_etchant_with_its_parts_together": {"ωB97M-V": 6.7, "PBE0-D3(BJ)": 5.3, "r²SCAN-D4": 6.1, "LC-ωPBE-D3(BJ)": 5.7, "CCSD(T)": 6.1, "ωB97M-V in C-PCM": 7.0}}], "net_reaction": {"about": "That bond's reaction with the neutral reagent, between separate molecules in the continuum with no explicit water, each at 1 mol/L but for water, which is pure. Against eight measured equilibria, ωB97M-V's net reactions are 28 kJ/mol (109%) too favourable for the four in which HF replaces a borate's OH, and 6 (47%) off on average for the rest.", "smiles": "Cl + [NH2][Hf]([F])([F])[F] >> N + [F][Hf]([F])([F])[Cl]", "free_energy_at_25_C_kJ_per_mol": {"ωB97M-V": -85.4, "PBE0-D3(BJ)": -86.6, "r²SCAN-D4": -89.7, "LC-ωPBE-D3(BJ)": -84.2, "CCSD(T)": -86.8, "ωB97M-V in C-PCM": -82.4}, "energy_without_thermal_terms_by_ωB97M-V_kJ_per_mol": -95.5}, "starts_in_the_search": 11413, "series": ["MF₃–NH₂, in which what changes is the element M", "HfF₃–NH₂ with each etchant"], "structures_ang": {"the separate cluster": ["N -0.289 0.734 0.953", "Hf 0.154 -0.450 -0.626", "F 2.086 -0.776 -0.618", "F -0.419 0.489 -2.238", "F -0.733 -2.159 -0.303", "H -0.508 1.731 0.903", "H -0.292 0.431 1.929"], "the reactants' complex": ["F 1.505 -1.956 2.067", "Hf -0.095 -1.074 1.337", "F -1.214 -2.685 1.144", "F -0.727 -0.348 3.047", "N 1.283 0.807 1.041", "Cl 1.766 0.804 -2.324", "O 0.538 -1.431 -0.761", "O -1.596 0.240 0.394", "O -1.269 1.374 -1.903", "H 0.810 1.656 1.368", "H 1.551 0.986 0.060", "H 2.155 0.736 1.574", "H 0.051 -2.044 -1.337", "H 0.974 -0.743 -1.353", "H -2.163 0.822 0.925", "H -1.489 0.667 -0.526", "H -0.316 1.246 -2.137", "H -1.766 0.944 -2.617"], "saddle 1": ["F -0.376 1.091 2.041", "Hf -0.122 0.114 0.332", "F -1.379 1.292 -0.681", "F 1.715 -0.687 0.335", "N 1.233 2.011 0.126", "Cl -2.929 -0.777 1.248", "O 0.601 0.086 -1.934", "O -0.169 -1.574 1.939", "O -0.966 -1.716 -0.762", "H 1.889 2.070 0.910", "H 0.675 2.869 0.145", "H 1.792 2.038 -0.730", "H 1.553 -0.019 -2.097", "H 0.303 0.815 -2.501", "H -1.119 -1.720 2.138", "H 0.188 -2.433 1.657", "H -1.886 -1.836 -0.438", "H -1.004 -1.624 -1.729"], "intermediate 1": ["F -0.388 0.600 3.284", "Hf -0.416 -0.578 1.706", "F 0.867 -1.897 2.442", "F -1.390 0.738 0.539", "N 1.476 0.621 1.013", "Cl -2.449 -1.835 2.333", "O -0.374 2.007 -1.640", "O -0.028 -0.546 -2.506", "O -0.139 -1.676 -0.190", "H 1.297 1.628 0.952", "H 1.801 0.327 0.087", "H 0.377 -2.497 -0.228", "H -1.034 2.546 -2.102", "H -0.818 1.699 -0.822", "H -0.167 0.418 -2.315", "H -0.761 -0.803 -3.087", "H -0.121 -1.253 -1.119", "H 2.267 0.501 1.653"], "saddle 2": ["F 2.366 0.093 2.105", "Hf 0.725 -0.384 1.120", "F 0.013 -1.135 2.804", "F 1.350 -2.180 0.556", "N -2.169 -1.408 1.007", "Cl -0.487 1.771 1.550", "O 2.034 0.702 -0.402", "O -0.345 -0.456 -0.866", "O 0.443 1.623 -2.384", "H -1.982 -2.327 1.414", "H -2.511 -0.815 1.766", "H -2.957 -1.534 0.365", "H 1.630 1.166 -1.179", "H 2.766 1.248 -0.074", "H -1.272 -0.675 -0.641", "H -0.307 0.298 -1.505", "H 0.052 2.509 -2.310", "H 0.652 1.505 -3.325"], "the products' complex": ["F 1.322 1.309 0.218", "Hf 0.663 0.369 1.865", "F 2.409 0.450 2.803", "F -0.283 -0.599 3.345", "N 0.832 -1.053 -1.827", "Cl -0.058 2.602 2.898", "O -1.387 0.418 0.866", "O 1.002 -1.392 0.874", "O -1.432 0.735 -1.794", "H 0.028 -0.408 -1.956", "H 0.671 -1.917 -2.354", "H 1.687 -0.605 -2.174", "H -2.107 0.929 1.269", "H -1.447 0.563 -0.120", "H 0.931 -1.263 -0.793", "H 0.692 -2.247 1.206", "H -2.251 0.464 -2.240", "H -1.271 1.646 -2.087"]}, "run_times": ["search by a learned potential (OrbMol-v2) plus a model of solvation, 6 runs (11 to 18 atoms): 124 to 1,382 s each on 16 vCPUs (AMD EPYC, Intel Xeon).", "convergence of saddles, with the descents to their ends, by B3LYP-D4 in C-PCM water, in PySCF, 3 runs (18 atoms): 421 to 495 s each on 8 vCPUs (AMD EPYC, Intel Xeon).", "relaxation of the lowest candidates by B3LYP-D4 in C-PCM water, in PySCF, 3 runs (18 atoms): 328 to 405 s each on 8 vCPUs (AMD EPYC, Intel Xeon).", "vibrations by B3LYP-D4 in C-PCM water, in PySCF, 6 runs (18 atoms): 328 to 468 s each on 16 vCPUs (AMD EPYC, Intel Xeon).", "def2-TZVPD single points in PySCF, in four functionals in SMD water, and in ωB97M-V also in C-PCM and a vacuum, 11 runs (2 to 18 atoms): 9 to 500 s each on 4 vCPUs (AMD EPYC, Intel Xeon).", "search by a learned potential (OrbMol-v2) plus a model of solvation, 4 runs (2 to 7 atoms): 9 to 141 s each on 4 vCPUs (AMD EPYC).", "relaxation of the lowest candidates by B3LYP-D4 in C-PCM water, in PySCF, 5 runs (2 to 11 atoms): 16 to 324 s each on 4 vCPUs (AMD EPYC, Intel Xeon).", "vibrations by B3LYP-D4 in C-PCM water, in PySCF, 5 runs (2 to 11 atoms): 7 to 170 s each on 4 vCPUs (AMD EPYC, Intel Xeon)."]}